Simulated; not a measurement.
{"formula": "TaRuP", "space_group": "Pnma", "property": "Seebeck coefficient against doping and temperature", "of": {"carriers": "electrons"}, "method": {"name": "Boltzmann equation at a constant relaxation time, on HSE06's bands with spin–orbit coupling, as our own script fitted them to its levels and r²SCAN's", "program": "The DFT code and BoltzTraP2 26.3.1", "known_error": "In our tests on five undoped semimetals at 300 K, it had the wrong sign in two, and missed the measured coefficients by 8 to 79 μV/K, while it gave another, Fe₂VAl, a false gap of about 1 eV. In later tests with the DFT code on ScAs and WSi₂, whose bands overlap by over 1 eV, it had the right signs, and missed their small coefficients by up to 7 μV/K. Our only test on a doped crystal whose bands overlap by over 0.1 eV in r²SCAN was Cu₃SbSe₄, which is really a semiconductor, and there it missed measured coefficients by up to 370 μV/K."}, "notes": ["BoltzTraP2 interpolated the bands from 738 k-points that symmetry leaves distinct, and misses further points near the edges by about 3 meV.", "Each mass is that of one parabolic band with as many electrons and the same conductivity or Seebeck coefficient. Those are of the electrons alone, and count the undoped crystal's own among them.", "The values without an axis are for grains of all orientations side by side.", "While one sign of carrier conducts, the coefficient depends on how the relaxation time changes with energy, and not on its length. The second set of values has scattering in proportion to the density of states, which in doped crystals missed measurements by more, nearly always falling short, and sometimes had the wrong sign. Among undoped semimetals it had the measured sign in CoSi, NbP, NbAs, TaAs and ScAs, but on r²SCAN's bands not in Fe₂VAl.", "Doping only moves the Fermi level in the static crystal's bands, which is crude at 10²¹ per cm³. Phonon drag and polarons are left out, and whether the crystal can be so doped or so heated isn't calculated."], "caution": "Some of these results are doubtful; see the notes after them.", "structure": {"cell": {"a": 6.301, "b": 3.71, "c": 7.162}, "sites": [["Ta", "4c", 0.0244, 0.25, 0.1718], ["Ru", "4c", 0.1451, 0.25, 0.5636], ["P", "4c", 0.2677, 0.25, 0.8753]], "relaxed_in": "r²SCAN", "starting_structure": "a calculated one from the Materials Project"}, "values": {"net_doping_per_cm3": [1e+18, 1e+19, 1e+20, 1e+21], "seebeck_coefficient_microvolt_per_K": {"300 K": [-3, -3, -3, -3], "600 K": [-4, -4, -4, -6], "900 K": [-5, -5, -6, -9]}, "seebeck_coefficient_with_scattering_by_density_of_states_microvolt_per_K": {"300 K": [-7, -7, -6, -2], "600 K": [-11, -11, -11, -6], "900 K": [-13, -13, -12, -6]}, "seebeck_coefficient_by_axis_microvolt_per_K": {"a": {"300 K": [-13, -13, -13, -9], "600 K": [-21, -21, -20, -13], "900 K": [-24, -24, -23, -15]}, "b": {"300 K": [0, 0, 0, -2], "600 K": [0, -1, -1, -6], "900 K": [-2, -2, -3, -11]}, "c": {"300 K": [13, 13, 12, 7], "600 K": [20, 20, 20, 12], "900 K": [23, 23, 23, 13]}}, "conductivity_over_relaxation_time_1e18_per_ohm_m_s": {"300 K": [84, 84, 84, 88], "600 K": [85, 85, 85, 88], "900 K": [86, 86, 86, 88]}, "conductivity_over_relaxation_time_by_axis_1e18_per_ohm_m_s": {"a": {"300 K": [99, 99, 100, 110], "600 K": [99, 99, 100, 110], "900 K": [98, 98, 99, 110]}, "b": {"300 K": [100, 100, 100, 100], "600 K": [100, 100, 100, 110], "900 K": [110, 110, 110, 110]}, "c": {"300 K": [50, 50, 49, 44], "600 K": [51, 51, 50, 46], "900 K": [52, 52, 52, 48]}}, "undoped_seebeck_coefficient_microvolt_per_K": {"300 K": -3, "600 K": -4, "900 K": -5}, "undoped_seebeck_coefficient_with_scattering_by_density_of_states_microvolt_per_K": {"300 K": -7, "600 K": -11, "900 K": -13}, "undoped_seebeck_coefficient_by_axis_microvolt_per_K": {"a": {"300 K": -13, "600 K": -21, "900 K": -24}, "b": {"300 K": 0, "600 K": 0, "900 K": -2}, "c": {"300 K": 13, "600 K": 20, "900 K": 23}}, "undoped_conductivity_over_relaxation_time_1e18_per_ohm_m_s": {"300 K": 84, "600 K": 85, "900 K": 86}, "undoped_conductivity_over_relaxation_time_by_axis_1e18_per_ohm_m_s": {"a": {"300 K": 99, "600 K": 99, "900 K": 98}, "b": {"300 K": 100, "600 K": 100, "900 K": 110}, "c": {"300 K": 50, "600 K": 51, "900 K": 52}}, "undoped_carriers_of_each_sign_per_cm3": {"300 K": 8.1e+20, "600 K": 8.8e+20, "900 K": 1e+21}, "fermi_level_above_the_conduction_band_bottom_eV": {"300 K": [0.24, 0.24, 0.25, 0.33], "600 K": [0.24, 0.24, 0.25, 0.33], "900 K": [0.25, 0.25, 0.26, 0.33]}, "conductivity_mass_in_electron_masses": {"300 K": [0.46, 0.46, 0.47, 0.55], "600 K": [0.49, 0.49, 0.5, 0.59], "900 K": [0.56, 0.56, 0.56, 0.66]}, "seebeck_mass_in_electron_masses": {"300 K": [0.95, 0.95, 0.95, 0.88], "600 K": [0.92, 0.92, 0.91, 0.85], "900 K": [0.9, 0.9, 0.9, 0.85]}, "highest_power_factor_over_relaxation_time_1e10_W_per_m_K2_s": {"300 K": 0.099, "600 K": 0.32, "900 K": 0.65}, "doping_at_that_power_factor_per_cm3": {"300 K": 8e+20, "600 K": 1e+21, "900 K": 1e+21}, "seebeck_coefficient_at_that_power_factor_microvolt_per_K": {"300 K": -3, "600 K": -6, "900 K": -9}, "overlap_of_these_bands_eV": 0.47}, "ground_state": {"method": "r²SCAN", "program": "dft", "energy_above_hull_meV_per_atom": 0, "magnetic_order": "none"}, "notes_on_the_results": {"notes": ["The bands are r²SCAN's, corrected by a fit to HSE06's own levels at 54 k-points. Near the edges the fit misses a point that is left out of it by about 12 meV, on average.", "The bands have an overlap of 0.47 eV, against an overlap of 0.38 eV in r²SCAN with spin–orbit coupling. A narrow gap or an overlap can change much with the method, and these results with it.", "Within 0.3 eV of their bottom, the conduction bands have minima at a point near k = (0.33, 0, 0.47) (4 valleys) and at a point near k = (0.28, 0, 0) (2 valleys, 0.01 eV higher). Here k is in the reciprocal axes of the conventional cell. Valleys with a barrier of under 15 meV between them count as one.", "If the real crystal has a gap, even HSE06 may leave it too narrow or closed, since the structure was relaxed without one, which can move the bonds that set it.", "The undoped crystal's own electrons and holes change the coefficient by 10 μV/K or more up to 10²¹ per cm³ at 300 K, up to 10²¹ at 600 K and up to 10²¹ at 900 K, and the second set's often at heavier doping and lower temperature too. Those values hang on the overlap, and on giving electrons and holes the same relaxation time.", "The undoped values hang on the overlap, and the coefficient above all on the assumption that electrons and holes have the same relaxation time.", "The highest power factor is sought among the dopings of 10¹⁷ to 10²¹ per cm³ that give the coefficient the carriers' own sign, and leave the Fermi level within 0.5 eV of the overlap. At 600 and 900 K it is still rising at one of those limits. At 300, 600 and 900 K its coefficient is under 100 μV/K in size, so the carriers' own conduction of heat would leave a poor thermoelectric."]}, "run_times": {"this_property": ["r²SCAN+SOC single point with band energies, 14 runs (12 atoms, 320 k-points): from 20 s (bands at 4 k-points) to 48 s (bands at 76 k-points) on 16 vCPUs (AMD EPYC), summing to 7.8 min.", "Gaussian-process model of a hybrid's correction to the bands, 4 runs: 2 to 4 s each on 4 vCPUs (Intel Xeon), summing to 12 s.", "HSE06+SOC single point with band energies, 4 runs (12 atoms, 45 k-points, light settings): from 97 s to 1.9 min (both of those: bands at 12 k-points) on 16 vCPUs (AMD EPYC), summing to 6.9 min.", "BoltzTraP2, band interpolation and Boltzmann transport (12 atoms, 12 bands, 738 irreducible k-points): 23 s on 4 vCPUs (Intel Xeon).", "BoltzTraP2, band interpolation and search for valleys (12 atoms, 12 bands, 738 irreducible k-points): 17 s on 4 vCPUs (Intel Xeon).", "Together these used 4.0 vCPU-hours."]}}